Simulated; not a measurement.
{"formula": "FeH2C8O8F12", "space_group": "P-1", "property": "magnetic ordering temperature, exchange couplings and magnons", "method": {"name": "r²SCAN+U+rVV10 (U = 2.5 eV on Fe) fit to collinear orders' energies, with a classical Monte Carlo", "program": "The DFT code and UppASD 6.0.2", "known_error": "On oxides and fluorides with a U it was mostly too low, and came within a quarter of the measured ordering temperature for 7 of 9 in our first test but only 1 of 11 in a second, where it gave 0.1 to 2 times the measured one, and it was far too high for a ferromagnetic iodide."}, "notes": ["These values belong to the calculated collinear order, which may well not be the real one, and another order would have others.", "The couplings are from the energies of collinear orders, with the relaxed crystal held. 17 runs were made, in cells of up to 124 atoms. The k-meshes have 8 to 18 points.", "The model leaves out anisotropy, which can hold a collinear order against a small gain.", "The Curie–Weiss temperature is much rougher than an ordering temperature, and can have the wrong sign where couplings compete.", "A coupling's neighbours are the number of such pairs that an atom of its first site has, on average.", "With the same couplings, quantum spins S would have mean-field and Curie–Weiss temperatures (S + 1)/S times as large as these classical ones.", "With a U the couplings and magnons may still be too strong. Classical spins order too low, which can hide that in the temperature.", "The remaining notes are on the crystal's structure and ground state.", "In our tests on five chlorides and bromides, the gap in r²SCAN with a U was up to 1.5 eV too narrow. We have tested no fluoride, whose gap may be several eV too narrow.", "r²SCAN+U+rVV10 can choose the wrong magnetic order, or give one to a crystal that really has none."], "caution": "Some of these results are doubtful; see the notes after them.", "values": {"curie_temperature_K": null, "mean_field_temperature_K": null, "curie_weiss_temperature_K": 0.64, "model_keeps_the_order": false, "magnon_bandwidth_meV": null, "mean_spins_with_what_they_induce_μB": {"Fe": 4.0}, "chief_couplings": [{"pair": "Fe–Fe", "distance_Å": 4.55, "neighbours": 1, "J_meV": 0.31}, {"pair": "Fe–Fe", "distance_Å": 4.55, "neighbours": 1, "J_meV": -0.14}, {"pair": "Fe–Fe", "distance_Å": 8.22, "neighbours": 1, "J_meV": 0.0}]}, "structure": {"cell": {"a": 8.094, "b": 9.44, "c": 10.58, "alpha": 113.6, "beta": 97.06, "gamma": 92.34}, "sites": [["Fe", "2i", 0.254, 0.107, 0.4929], ["H", "2i", 0.1693, 0.1153, 0.2196], ["H", "2i", 0.3177, 0.36, 0.7753], ["C", "2i", -0.0013, 0.5358, 0.7186], ["C", "2i", 0.0765, 0.9896, 0.6938], ["C", "2i", 0.1207, 0.4093, 0.6938], ["C", "2i", 0.1777, 0.0448, 0.842], ["C", "2i", 0.3429, 0.7358, 0.1479], ["C", "2i", 0.3721, 0.245, 0.2935], ["C", "2i", 0.4341, 0.8135, 0.3002], ["C", "2i", 0.4984, 0.3458, 0.2588], ["O", "2i", 0.0772, 0.0495, 0.3142], ["O", "2i", 0.1081, 0.3019, 0.5792], ["O", "2i", 0.1486, -0.0066, 0.5994], ["O", "2i", 0.2492, 0.1791, 0.1923], ["O", "2i", 0.2321, 0.4372, 0.8022], ["O", "2i", 0.3594, 0.9071, 0.3863], ["O", "2i", 0.3964, 0.233, 0.4047], ["O", "2i", 0.4216, 0.226, 0.6768], ["F", "2i", 0.0148, 0.3904, 0.1476], ["F", "2i", 0.0562, 0.6399, 0.673], ["F", "2i", 0.1265, 0.9613, 0.9089], ["F", "2i", 0.1524, 0.526, 0.3547], ["F", "2i", 0.1542, 0.1941, 0.9147], ["F", "2i", 0.2017, 0.6517, 0.1405], ["F", "2i", 0.3008, 0.8453, 0.1026], ["F", "2i", 0.3417, 0.0362, 0.8395], ["F", "2i", 0.4025, 0.5577, 0.6256], ["F", "2i", 0.4202, 0.4294, 0.198], ["F", "2i", 0.4385, 0.6432, 0.0624], ["F", "2i", 0.4064, 0.7457, 0.8289]], "relaxed_in": "r²SCAN+U+rVV10 (U = 2.5 eV on Fe)", "starting_structure": "a measured one from the Crystallography Open Database"}, "ground_state": {"method": "r²SCAN+U+rVV10", "program": "dft", "energy_above_hull_meV_per_atom": 166, "magnetic_order": "ferromagnetic", "kind_of_order_is_decided_in_this_method": false}, "notes_on_the_results": {"notes": ["They are fitted to E = −Σ J e·e over pairs of unit vectors, so a positive J favours parallel spins. There are 6 couplings, out to 10.1 Å, which take in those of longer bonds. Of the couplings, 3 are too small to tell from none, and taken as none. The fit misses the energies by 0.00 meV per spin, where those energies span 0.45 meV per spin. One of the orders lies 0.14 meV per spin below the calculated order.", "All of one atom's couplings add up to: Fe +0.17 meV.", "Cooled in UppASD, the model ends in a spiral or canted state, 0.14 meV per spin below this order. That gain is 63.2% of the cooled state's energy. In that state the Fe–Fe pairs at 4.55 Å that are parallel in this order have a mean cosine of 0.00, and the Fe–Fe pairs at 8.22 Å that are parallel in this order have a mean cosine of −1.00.", "In a classical Monte Carlo (UppASD) it is disordered even at a twenty-fifth of the 1.7 K of mean field, so no ordering temperature or magnons are given. Its couplings of over a twentieth of the strongest join the spins only into chains.", "The remaining notes are on the crystal's structure and ground state.", "The crystal's relaxation moved far from the starting structure.", "Its volume ends 12% smaller than in the measured structure from which it began. The calculation leaves out thermal and zero-point expansion.", "The magnetic order is undecided, since the lowest states are too close to rank with confidence."]}, "run_times": {"this_property": ["r²SCAN+U+rVV10 single point, 17 runs (spin-polarised): from 25 s (62 atoms, 18 k-points) to 73 s (124 atoms, 8 k-points) on 16 vCPUs (AMD EPYC), summing to 12 min.", "UppASD, classical Heisenberg Monte Carlo temperature scan with the model's ground state (2 spins and 3 couplings per cell, supercells of some thousands of spins): 14 s on 16 vCPUs (AMD EPYC).", "Together these used 3.2 vCPU-hours."]}}